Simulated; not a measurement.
{"formula": "Hf3Ta2Ge3", "space_group": "P6_3/mcm", "property": "electric field gradients and quadrupole couplings", "method": {"name": "r²SCAN", "program": "dft", "known_error": "In our tests on 74 crystals, 83 quadrupole couplings of various elements lay typically 10% from the measured ones, and within 25% four times in five, though small ones can be far off."}, "notes": ["The gradients are for atoms at rest. Vzz is the tensor's principal value of largest size. A coupling is the size of eQVzz/h, for the isotope's tabulated quadrupole moment Q (Stone, IAEA, INDC(NDS)-0833, 2021).", "Spin–orbit coupling is left out, which can move the gradients at and beside Hf and Ta. In our tests it moved some heavy elements' by next to nothing, and Bi's in Bi₂Se₃ by over half."], "caution": "Some of these results are doubtful; see the notes after them.", "values": {"sites": {"Hf": {"Vzz_1e21_V_per_m2": -12.3, "asymmetry": 0.22, "isotope": "177Hf", "quadrupole_coupling_size_MHz": 1005, "highest_NQR_line_MHz": 214}, "Ta": {"Vzz_1e21_V_per_m2": -16.3, "asymmetry": 0.0, "isotope": "181Ta", "quadrupole_coupling_size_MHz": 1251, "highest_NQR_line_MHz": 268}, "Ge": {"Vzz_1e21_V_per_m2": 5.99, "asymmetry": 0.33, "Vzz_axis": "along c", "isotope": "73Ge", "quadrupole_coupling_size_MHz": 28.4, "highest_NQR_line_MHz": 4.69}}}, "structure": {"cell": {"a": 7.854, "c": 5.392}, "sites": [["Hf", "6g", 0.2556, 0, 0.25], ["Ta", "4d", "1/3", "2/3", 0], ["Ge", "6g", 0.6095, 0, 0.25]], "relaxed_in": "r²SCAN", "starting_structure": "a calculated one from the Alexandria database"}, "ground_state": {"method": "r²SCAN", "program": "dft", "energy_above_hull_meV_per_atom": 15, "magnetic_order": "none"}, "notes_on_the_results": {"notes": ["By Löwdin's projections, Ge's p orbital along the axis of Vzz holds 1.00 electrons, and the two across it 1.08 each on average. These counts move charge from anions to cations, so they compare only between sites with like neighbours, and to about 0.03 electron. In our tests an imbalance of under 0.2 electron followed the gradient poorly.", "At Hf and Ta, a coarser mesh of k-points may change the gradient by up to a quarter, or by 0.04 × 10²¹ V/m² where it is small."]}, "run_times": {"this_property": ["r²SCAN single point with electric field gradients (16 atoms, 768 k-points): 17 s on 16 vCPUs (AMD EPYC).", "r²SCAN single point with electric field gradients (16 atoms, 441 k-points): 52 s on 4 vCPUs (Intel Xeon).", "r²SCAN single point (16 atoms, 441 k-points): 1.8 min on 4 vCPUs (Intel Xeon).", "Together these used 15 vCPU-minutes."]}}